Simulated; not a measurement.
{"formula": "CsLu7S11", "space_group": "Cmce", "property": "relaxed structure and ground state", "method": {"name": "vdW-DF3-opt2", "program": "VASP 6.6.1", "in_general": "The crystal is relaxed with density functional theory in VASP, a plane-wave PAW code, using vdW-DF3-opt2, a nonlocal van der Waals functional, with spin. DFT starts from a learned potential's guess (PET-MAD or PET-OMat) where that lies near the starting structure, and from the starting structure too where the guess goes far. A few collinear magnetic orders are tried wherever a moment survives, and the relaxation keeps the starting symmetry unless such an order lowers it. All this is at 0 K, for perfectly ordered crystals, without zero-point energy, spin–orbit coupling or a Hubbard U. VASP gives the energies, forces and stresses, and our own optimiser moves the atoms and the cell, with the stress corrected for the finite cutoff."}, "structure": {"cell": {"a": 15.133, "b": 13.291, "c": 18.684}, "sites": [["Cs", "8f", 0, 0.0887, 0.0923], ["Lu", "8c", 0.25, 0.25, 0], ["Lu", "8d", 0.3763, 0, 0], ["Lu", "8f", 0, 0.0963, 0.6755], ["Lu", "16g", 0.127, 0.1741, 0.3271], ["Lu", "16g", 0.2432, 0.0798, 0.8411], ["S", "8e", 0.25, 0.2626, 0.25], ["S", "8f", 0, 0.0746, 0.4099], ["S", "8f", 0, 0.2369, 0.2458], ["S", "16g", 0.126, 0.1616, 0.5824], ["S", "16g", 0.1268, 0.1725, 0.9169], ["S", "16g", 0.1292, 0.0018, 0.7455], ["S", "16g", 0.2454, 0.0861, 0.4176]], "relaxed_in": "vdW-DF3-opt2", "starting_structure": "a measured one from the Crystallography Open Database", "before_relaxation": {"space_group": "Cmce", "cell": {"a": 15.228, "b": 13.357, "c": 18.777}, "sites": [["Cs", "8f", 0, 0.0896, 0.0911], ["Lu", "8c", 0.25, 0.25, 0], ["Lu", "8d", 0.3768, 0, 0], ["Lu", "8f", 0, 0.0969, 0.6758], ["Lu", "16g", 0.1271, 0.1743, 0.3265], ["Lu", "16g", 0.2432, 0.0795, 0.8411], ["S", "8e", 0.25, 0.2638, 0.25], ["S", "8f", 0, 0.0742, 0.4089], ["S", "8f", 0, 0.2363, 0.246], ["S", "16g", 0.1264, 0.1603, 0.5821], ["S", "16g", 0.1277, 0.1727, 0.9165], ["S", "16g", 0.1295, 0.0023, 0.7449], ["S", "16g", 0.2438, 0.0862, 0.4177]]}}, "values": {"volume_Å3_per_atom": 24.72, "density_g_per_cm3": 6.05, "formation_energy_eV_per_atom": -2.096, "band_gap_eV": 1.72, "least_direct_gap_eV": 1.82, "magnetic_order": "none"}, "measured": ["Measured at an unlisted temperature: a = 15.228 Å, b = 13.357 Å and c = 18.777 Å (Lin et al., Inorganic Chemistry, 2012; COD 4328906). The relaxed volume is 1.6% smaller. In the measured cell, the relaxed fractional coordinates put every atom within 0.03 Å of its measured place."], "notes_on_the_results": {"notes": ["Relaxed CsLu₇S₁₁: space group Cmce, 76 atoms in the primitive cell, 24.72 Å³ per atom, 6.05 g/cm³", "Neighbours: Cs has 11 S at 3.48 to 3.97 Å. Lu1, Lu2, Lu3, Lu4 and Lu5 have 6 S at 2.57 to 2.80 Å [LuS₆ octahedron, angles 83 to 99°]. S1 has 4 Lu (2 at 2.63 and 2 at 2.70 Å). S2 has 5 Lu (2 at 2.71, 1 at 2.78 and 2 at 2.80 Å). S3 has 3 Lu (1 at 2.58 and 2 at 2.59 Å) and 1 Cs at 3.48 Å. S4, S6 and S7 have 4 Lu at 2.63 to 2.73 Å and 1 Cs at 3.80 to 3.86 Å. S5 has 3 Lu (1 at 2.57 and 2 at 2.64 Å) and 2 Cs at 3.96 and 3.97 Å. The shortest Lu–Lu distance is 3.41 Å.", "Formation energy: −2.096 eV per atom, from bcc Cs (space group Im-3m), hcp Lu (space group P6_3/mmc) and orthorhombic S₈ (space group Fddd).", "Magnetism: no moments survive from a start with parallel spins.", "Band gap (vdW-DF3-opt2): 1.72 eV, indirect, from Γ to the zone-boundary point k = (1, 0, 0). The least direct gap is 1.82 eV, at the zone-boundary point k = (1, 0, 0). Here k is in the reciprocal axes of the conventional cell."]}, "run_times": {"this_calculation": ["The learned potential PET-MAD, first guess at the structure, which DFT may not use (76 atoms): 10 s on 4 vCPUs (Intel Xeon).", "VASP, vdW-DF3-opt2 single point, 2 runs (76 atoms): 40 min (16 k-points) and 42 min (4 k-points, spin-polarised, light settings) on 32 vCPUs.", "The learned potential PET-OMat, finite-difference Hessian to precondition DFT's relaxation, 2 runs (76 atoms): 16 s each on 4 vCPUs.", "VASP, vdW-DF3-opt2 relaxation, 2 runs (76 atoms): 2.9 h (16 k-points, 4 steps) and 4.5 h (4 k-points, 8 steps) on 32 vCPUs.", "VASP, vdW-DF3-opt2 single point with band energies (76 atoms, 8 k-points, bands at 20 k-points): 2.0 h on 32 vCPUs (AMD EPYC).", "Together these used 347 vCPU-hours."]}}